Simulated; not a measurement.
{"formula": "AgSbO3", "space_group": "Fd-3m", "property": "relaxed structure and ground state", "method": {"name": "rVV10", "program": "VASP 6.6.1", "in_general": "The crystal is relaxed with density functional theory in VASP, a plane-wave PAW code, using rVV10, a nonlocal van der Waals functional, with spin. DFT starts from a learned potential's guess (PET-MAD or PET-OMat) where that lies near the starting structure, and from the starting structure too where the guess goes far. A few collinear magnetic orders are tried wherever a moment survives, and the relaxation keeps the starting symmetry unless such an order lowers it. All this is at 0 K, for perfectly ordered crystals, without zero-point energy, spin–orbit coupling or a Hubbard U. VASP gives the energies, forces and stresses, and our own optimiser moves the atoms and the cell, with the stress corrected for the finite cutoff."}, "structure": {"origin_choice": 2, "cell": {"a": 10.462}, "sites": [["Ag", "16c", 0, 0, 0], ["Sb", "16d", 0.5, 0.5, 0.5], ["O", "48f", 0.4231, 0.125, 0.125]], "relaxed_in": "rVV10", "starting_structure": "a measured one from the Crystallography Open Database", "before_relaxation": {"space_group": "Fd-3m", "origin_choice": 2, "cell": {"a": 10.244}, "sites": [["Ag", "16c", 0, 0, 0], ["Sb", "16d", 0.5, 0.5, 0.5], ["O", "48f", 0.426, 0.125, 0.125]]}}, "values": {"volume_Å3_per_atom": 14.31, "density_g_per_cm3": 6.44, "formation_energy_eV_per_atom": -1.065, "band_gap_eV": 0.0, "magnetic_order": "none"}, "measured": ["Measured at 298 K: a = 10.244 Å (Laurita et al., Inorganic Chemistry, 2013; COD 4336321). The relaxed volume is 6.5% larger. In the measured cell, the relaxed fractional coordinates put every atom within 0.03 Å of its measured place."], "notes_on_the_results": {"notes": ["Relaxed AgSbO₃: space group Fd-3m, 20 atoms in the primitive cell, 14.31 Å³ per atom, 6.44 g/cm³", "Neighbours: Ag has 6 O at 2.59 Å. Sb has 6 O at 2.02 Å [SbO₆ octahedron, angles 84 to 96°]. O has 2 Sb at 2.02 Å (133° apart) and 2 Ag at 2.59 Å. The shortest Ag–Ag distance is 3.70 Å, Ag–Sb 3.70 Å and Sb–Sb 3.70 Å.", "Formation energy: −1.065 eV per atom, from fcc Ag (space group Fm-3m), rhombohedral Sb (space group R-3m) and O₂ molecules.", "Magnetism: no moments. No lower state came from starting with parallel or opposed spins.", "Band gap (rVV10): none, or under 0.05 eV, as the valence and conduction bands touch or nearly do. The density of states at the Fermi level, averaged over about 0.1 eV, is 0.03 per eV per atom."]}, "run_times": {"this_calculation": ["VASP, rVV10 single point, 6 runs (light settings): from 47 s (20 atoms, 16 k-points, spin-polarised) to 11 min (40 atoms, 32 k-points, spin-polarised) on 32 vCPUs (AMD EPYC), summing to 26 min.", "The learned potential PET-OMat, finite-difference Hessian to precondition DFT's relaxation, 2 runs (20 atoms): 9 s each on 4 vCPUs (AMD EPYC).", "VASP, rVV10 relaxation, 2 runs (20 atoms, 3 steps): 2.8 min (4×4×4 k-mesh) and 4.7 min (6×6×6 k-mesh) on 32 vCPUs (AMD EPYC).", "VASP, rVV10 single point with band energies (20 atoms, 6×6×6 k-mesh, bands at 108 k-points): 6.8 min on 32 vCPUs (AMD EPYC).", "Together these used 22 vCPU-hours."]}}